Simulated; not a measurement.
{"formula": "YMg2", "space_group": "P6_3/mmc", "property": "phonon-limited electrical resistivity", "method": {"name": "Harmonic phonons and their coupling to the electrons by linear response in r²SCAN, without spin–orbit coupling, and then the Boltzmann equation, whose result our own script scales to the converged plasma energy", "program": "dft", "known_error": "In our tests it gave 0.35 to 1.6 times the measured resistivities of 37 compounds, and typically 0.85 times."}, "notes": ["The mesh of phonons stands for a supercell 12 Å wide. The electrons' smearing of 0.4 eV, with which the phonons were calculated, can hide a weak charge-density wave. For the sums over the Fermi surface, the phonons and their coupling were interpolated onto a much denser mesh.", "The resistivity that is given without an axis is the inverse of the conductivity's mean over directions, the mean free path is a mean too, and the plasma energy a root mean square.", "The wire is a square one along the best of three directions at right angles, whose walls scatter every electron diffusely. Wires in other directions may differ: in our two tests on cubic metals, they gave up to 7% more in NiAl, and about twice as much in ReO₃.", "In our tests on 20 superconductors, λ in r²SCAN was typically 1.5 times the value inferred from experiment."], "structure": {"cell": {"a": 6.051, "c": 9.866}, "sites": [["Y", "4f", "1/3", "2/3", 0.0652], ["Mg", "2a", 0, 0, 0], ["Mg", "6h", 0.8291, 0.6582, 0.25]], "relaxed_in": "r²SCAN", "starting_structure": "a measured one from the Crystallography Open Database"}, "values": {"resistivity_300K_microohm_cm": 40, "resistivity_by_axis_300K_microohm_cm": {"a": 37, "c": 46}, "resistivity_rise_300K_percent_per_K": 0.35, "resistivity_77K_microohm_cm": 7.2, "resistivity_of_8nm_wire_along_best_of_three_axes_300K_microohm_cm": 55, "current_weighted_mean_free_path_300K_nm": 4.4, "drude_lifetime_300K_fs": 11, "electronic_thermal_conductivity_by_wiedemann_franz_300K_W_per_m_K": 18, "plasma_energy_eV": 3.3, "plasma_energy_by_axis_eV": {"a": 3.4, "c": 3.1}, "root_mean_square_fermi_speed_1e6_m_per_s": 0.35, "states_of_both_spins_at_fermi_level_per_eV_per_atom": 0.87, "electron_phonon_coupling_lambda": 0.36, "transport_electron_phonon_coupling": 0.37, "phonon_energy_below_which_half_of_the_transport_coupling_lies_meV": 12, "phonon_energy_below_which_half_of_the_resistivity_at_77K_lies_meV": 11}, "ground_state": {"method": "r²SCAN", "program": "dft", "energy_above_hull_meV_per_atom": 0, "magnetic_order": "none"}, "notes_on_the_results": {"notes": ["In μΩ cm, the resistivity is 1207 times the transport coupling, λ_tr, over the square of the plasma energy in eV, times 0.97 for how fully 300 K excites the phonons, and times 1.02 for the rest: the current favours the states that scatter least, and the bands change within kT of the Fermi level. The rise with temperature and the value at 77 K are by Ziman's formula, which at 77 K lay 10 to 80% above the full Boltzmann equation in our tests.", "The mean free path isn't scaled to the converged plasma energy, and its convergence with the mesh for the Fermi surface wasn't checked. With an eighth of the points on the mesh for the Fermi surface, the resistivity comes out 9% higher, and changes by up to 14% along single directions, and the wire's differs by 8%. The density of states on the mesh for the Fermi surface is 4% below the converged one, so λ is probably about as much too low. The figure that is given for the states at the Fermi level is the converged one, and not the mesh's. The phonons' own mesh wasn't refined."]}, "run_times": {"this_property": ["r²SCAN single point, 2 runs (12 atoms): 6 s (48 k-points) and 12 s (320 k-points) on 4 vCPUs (AMD EPYC).", "r²SCAN relaxation (12 atoms, 144 k-points, 2 steps): 7 s on 16 vCPUs (AMD EPYC).", "r²SCAN DFPT electron–phonon coupling with its ground state, Boltzmann resistivity and Eliashberg equations (12 atoms, 6×6×6 k-mesh, 2×2×2 q-mesh, 14×14×14 fine k- and q-mesh): 48 min on 60 vCPUs (AMD EPYC).", "Together these used 48 vCPU-hours."]}}